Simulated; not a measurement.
{"material": "amorphous SiO₂/largely crystalline HfO₂ with an oxide layer of 75% Sr and 25% Ca", "family": "dipole layers between amorphous silica and largely crystalline hafnia", "design": {"dopant": "Sr", "codopant": "Ca", "share": 25}, "added_cations_1e14_per_cm2": {"Ca": 1.81, "Sr": 5.44}, "method": "Learned potentials made this structure. NEP89 quenched the two films, and PET-MAD relaxed them, and then, with every mass set to 25 u, melted the middle of the stack at 5000 K, held it at 3200 K for 4.5 ps, cooled it to 1400 K in 9 ps and then to 100 K, and relaxed it. r²SCAN at 500 eV (PAW, Γ point, dipole correction) then relaxed it for up to 12 steps, towards 0.12 eV/Å. Atoms tagged 0 stayed where the potentials put them, and those tagged 2 moved as one body. The undoped stacks' and crystalline oxides' values were calculated beforehand in the DFT code, with the same PAW files. A threshold shift is the vacuum step of a blank, which is the same stack with a layer of HfO₂, less this stack's.", "check_against_measurements": "This method missed its check: for six elements, differences between mean shifts were 0.32 V off, where 0.25 was allowed and predicting no change gives 0.44. That supports a large change's direction, and not its size. The other quantities are unchecked. No measured shift was compared for Ca. Measured with Sr alone, in other stacks: the most negative of five caps of unknown dose (Kirsch et al., Applied Physics Letters, 2008), whose shifts were 0.25 to 0.6 V in size (Sivasubramani et al., VLSI Symposium 2007).", "limits": "There is no silicon channel, gate metal or fixed charge, and the layer was put at the interface by hand. The potentials have no explicit long-range electrostatics. PET-MAD's energies favour large dipoles more than r²SCAN's do, so it probably exaggerates differences between layers. The slab's free faces can set its gap. The melt's height is fixed by an assumed volume for each oxide, which the added thickness mostly repeats.", "note": "This is one small glass. Its step scatters from glass to glass by 0.6 to 1.2 V, depending on the layer, so only the mean of many is a prediction. A state's shares are as the DFT code divides it among the atoms, and another division would give other shares.", "zero_of_the_shifts": "The blank only adds HfO₂ to HfO₂, which should shift nothing, yet its vacuum step lies 0.26 ± 0.05 V from that of the stack with no layer, for an unknown cause. So the zero of these shifts is unsure by about that much, and those from the blank were mostly more negative than the measured ones.", "threshold_shift_of_all_cells_V": {"mean": -1.085, "standard_error": 0.088, "cells": 127, "mean_from_the_stack_with_no_layer": -0.816}, "r2SCAN": {"vacuum_step_hafnia_less_silica_eV": -0.78, "slab_gap_eV": 4.097, "highest_filled_state_shares": {"O": 0.94, "Si": 0.04, "Hf": 0.0, "Sr": 0.02, "Ca": 0.0}, "lowest_empty_state_shares": {"O": 0.41, "Si": 0.0, "Hf": 0.59, "Sr": 0.0, "Ca": 0.0}, "threshold_shift_V": -0.721, "largest_force_left_eV_per_angstrom": 0.112, "dopants": {"Ca": {"effective_coordination_number": 4.62, "oxygen_bond_angstrom": 2.308, "share_of_its_oxygens_on_Si": 0.8, "share_of_its_oxygens_on_Hf": 0.3}, "Sr": {"effective_coordination_number": 4.69, "oxygen_bond_angstrom": 2.493, "share_of_its_oxygens_on_Si": 0.67, "share_of_its_oxygens_on_Hf": 0.41}}, "Si_O_Si_bridges": 38, "oxygens_on_one_Si": 20, "O_O_bonds": 0}, "structure_from_the_learned_potentials": {"cell_angstrom": [10.5, 10.5, 29.0], "elements": "O Si O O O O Si O O O Si O O O Si O O Si O Si O Si O O O Si O Si Si O Si Si O O O O Si O O O O O Si O O O O O Si Si Si Si O O O O O O O O Si O O Si Si Si O O Si O Si O O Hf O Hf Hf Hf Hf O Hf O Hf Hf O O Hf O Hf O Hf O Hf O O Hf O O O Hf O Hf O O O O O O O O O O Hf O O O O O O O O O O O Hf Hf Hf O Hf O O Hf O O O O Hf O Hf O Hf O O O Sr O Ca O O Sr Ca O O Sr O Sr Sr O Sr O", "tags": "0101000010011010010001010111010000100011110111101101010110111110100100111122112212211212121122221111122122211221212221111222122111121211122221211111111111111111", "positions_angstrom": [[2.121, 7.28, 5.195], [5.316, 7.199, 12.044], [10.264, 1.556, 7.93], [0.622, 6.957, 16.965], [2.691, 8.242, 7.684], [8.355, 8.876, 6.749], [4.831, 10.38, 6.078], [0.05, 10.174, 5.969], [9.988, 4.471, 14.952], [6.27, 8.581, 8.317], [0.687, 0.964, 6.706], [6.842, 4.398, 12.66], [1.513, 2.518, 9.819], [10.127, 7.461, 5.566], [7.818, 5.741, 12.447], [0.096, 8.623, 7.982], [5.405, 4.219, 6.345], [5.006, 4.859, 10.02], [1.073, 3.748, 7.535], [0.381, 2.865, 8.689], [3.674, 9.359, 5.5], [8.719, 0.92, 11.893], [3.021, 3.514, 5.672], [6.941, 6.926, 11.763], [0.8, 4.905, 5.211], [0.836, 8.511, 17.071], [6.442, 1.744, 18.83], [9.374, 5.967, 14.998], [0.868, 6.426, 5.778], [5.623, 2.047, 11.657], [1.425, 3.586, 5.959], [3.498, 0.993, 8.301], [4.831, 1.484, 5.604], [4.603, 10.494, 7.671], [4.75, 8.992, 15.279], [6.742, 6.724, 6.587], [9.913, 8.779, 6.519], [4.023, 2.496, 7.903], [3.522, 1.006, 9.914], [9.792, 3.738, 9.437], [9.102, 5.454, 11.573], [8.43, 10.331, 10.777], [6.857, 8.356, 6.831], [3.807, 3.785, 10.132], [10.084, 1.481, 17.719], [8.217, 2.467, 11.554], [4.673, 5.99, 11.12], [1.055, 6.288, 7.397], [7.585, 1.212, 14.708], [5.496, 10.102, 16.2], [1.317, 7.613, 8.287], [6.743, 3.157, 11.564], [0.813, 2.128, 5.556], [8.097, 6.12, 13.976], [2.126, 0.716, 7.449], [4.541, 0.93, 16.42], [2.667, 2.403, 12.143], [6.137, 9.443, 5.835], [10.308, 1.139, 12.134], [1.206, 7.406, 9.841], [1.164, 8.091, 14.284], [4.543, 6.52, 16.238], [10.157, 9.279, 17.912], [5.452, 5.758, 6.958], [4.226, 7.466, 14.951], [3.242, 7.932, 6.166], [4.287, 6.706, 6.351], [0.953, 9.068, 13.056], [4.372, 2.923, 6.36], [5.309, 5.519, 8.564], [2.973, 2.466, 10.603], [6.48, 4.109, 10.216], [4.242, 2.124, 20.138], [5.827, 3.468, 19.634], [2.575, 3.387, 21.784], [4.326, 4.802, 22.27], [10.281, 3.005, 16.372], [1.018, 0.503, 18.578], [4.325, 10.049, 22.283], [6.08, 5.914, 21.99], [2.583, 8.092, 19.716], [9.574, 3.384, 21.788], [0.825, 4.799, 22.27], [3.002, 2.796, 16.429], [8.491, 6.185, 16.342], [2.575, 0.662, 21.987], [7.902, 5.542, 18.144], [4.324, 8.675, 23.755], [4.534, 5.88, 18.233], [7.821, 3.426, 23.743], [6.027, 8.597, 19.584], [4.324, 4.763, 20.158], [9.576, 2.133, 23.372], [2.574, 8.636, 21.8], [4.322, 3.43, 23.741], [0.826, 10.047, 22.283], [5.655, 9.61, 17.779], [0.847, 7.221, 19.963], [1.465, 3.888, 17.421], [9.674, 8.454, 19.746], [1.353, 2.03, 15.496], [7.827, 4.799, 22.273], [0.825, 6.234, 23.801], [0.902, 9.146, 15.576], [4.326, 0.99, 23.8], [6.072, 3.389, 21.786], [6.073, 8.637, 21.8], [9.496, 4.231, 17.911], [7.607, 4.45, 20.039], [0.826, 0.989, 23.802], [0.828, 3.428, 23.741], [8.089, 0.436, 13.337], [2.576, 7.38, 23.379], [0.82, 9.747, 20.184], [7.831, 6.233, 23.804], [9.575, 0.656, 21.992], [6.077, 0.662, 21.99], [6.186, 4.534, 17.791], [1.016, 1.889, 19.959], [10.498, 6.97, 14.374], [9.224, 6.659, 19.103], [9.577, 5.912, 21.986], [9.574, 8.633, 21.799], [4.325, 6.235, 23.799], [4.671, 0.845, 18.637], [7.824, 10.047, 22.285], [6.076, 2.137, 23.371], [2.739, 1.438, 18.126], [2.535, 3.189, 19.646], [6.479, 7.006, 18.495], [7.86, 9.442, 20.059], [2.576, 2.138, 23.369], [4.338, 9.861, 20.026], [2.574, 5.914, 21.985], [3.935, 3.531, 14.954], [6.941, 10.485, 15.607], [0.621, 5.617, 18.513], [7.826, 0.988, 23.805], [9.577, 7.38, 23.379], [0.826, 8.675, 23.755], [6.077, 7.382, 23.381], [4.433, 7.338, 19.771], [7.821, 8.674, 23.757], [2.608, 6.321, 18.478], [6.062, 4.654, 15.085], [4.918, 8.666, 11.689], [4.428, 1.888, 13.518], [8.986, 1.784, 15.297], [6.478, 2.313, 14.464], [0.142, 3.574, 11.863], [0.2, 0.464, 14.248], [3.921, 3.738, 18.019], [5.046, 6.829, 13.666], [0.323, 9.417, 10.806], [1.039, 4.55, 20.148], [9.074, 2.433, 19.672], [8.552, 5.711, 9.304], [2.153, 9.094, 17.924], [6.04, 10.017, 10.14], [2.656, 7.499, 14.534]]}, "structure_after_r2SCAN": {"cell_angstrom": [10.5, 10.5, 29.0], "elements": "O Si O O O O Si O O O Si O O O Si O O Si O Si O Si O O O Si O Si Si O Si Si O O O O Si O O O O O Si O O O O O Si Si Si Si O O O O O O O O Si O O Si Si Si O O Si O Si O O Hf O Hf Hf Hf Hf O Hf O Hf Hf O O Hf O Hf O Hf O Hf O O Hf O O O Hf O Hf O O O O O O O O O O Hf O O O O O O O O O O O Hf Hf Hf O Hf O O Hf O O O O Hf O Hf O Hf O O O Sr O Ca O O Sr Ca O O Sr O Sr Sr O Sr O", "tags": "0101000010011010010001010111010000100011110111101101010110111110100100111122112212211212121122221111122122211221212221111222122111121211122221211111111111111111", "positions_angstrom": [[2.121, 7.28, 5.195], [5.25, 7.094, 12.145], [10.264, 1.556, 7.93], [0.606, 6.774, 17.105], [2.691, 8.242, 7.684], [8.355, 8.876, 6.749], [4.831, 10.38, 6.078], [0.05, 10.174, 5.969], [9.915, 4.272, 15.061], [6.27, 8.581, 8.317], [0.687, 0.964, 6.706], [6.757, 4.257, 12.716], [1.491, 2.5, 9.831], [10.127, 7.461, 5.566], [7.741, 5.598, 12.544], [0.096, 8.623, 7.982], [5.405, 4.219, 6.345], [4.976, 4.824, 10.02], [1.073, 3.748, 7.535], [0.381, 2.865, 8.689], [3.674, 9.359, 5.5], [8.675, 0.809, 11.951], [3.021, 3.514, 5.672], [6.875, 6.81, 11.902], [0.8, 4.905, 5.211], [0.822, 8.329, 17.205], [6.469, 1.559, 18.941], [9.316, 5.773, 15.114], [0.868, 6.426, 5.778], [5.566, 1.948, 11.672], [1.425, 3.586, 5.959], [3.498, 0.993, 8.301], [4.831, 1.484, 5.604], [4.603, 10.494, 7.671], [4.713, 8.781, 15.423], [6.742, 6.724, 6.587], [9.913, 8.779, 6.519], [4.023, 2.496, 7.903], [3.503, 0.988, 9.91], [9.779, 3.705, 9.452], [9.006, 5.319, 11.634], [8.411, 10.213, 10.833], [6.857, 8.356, 6.831], [3.777, 3.752, 10.121], [10.124, 1.298, 17.849], [8.161, 2.351, 11.569], [4.636, 5.925, 11.142], [1.055, 6.288, 7.397], [7.542, 1.033, 14.795], [5.488, 9.894, 16.317], [1.317, 7.613, 8.287], [6.688, 3.054, 11.583], [0.813, 2.128, 5.556], [8.048, 5.923, 14.08], [2.126, 0.716, 7.449], [4.547, 0.723, 16.555], [2.644, 2.348, 12.15], [6.137, 9.443, 5.835], [10.262, 1.032, 12.224], [1.261, 7.412, 9.843], [1.11, 7.91, 14.424], [4.522, 6.3, 16.341], [10.159, 9.095, 18.066], [5.452, 5.758, 6.958], [4.179, 7.267, 15.078], [3.242, 7.932, 6.166], [4.287, 6.706, 6.351], [0.915, 8.886, 13.188], [4.372, 2.923, 6.36], [5.309, 5.519, 8.564], [2.952, 2.434, 10.61], [6.434, 4.039, 10.241], [4.28, 1.93, 20.259], [5.869, 3.27, 19.783], [2.616, 3.176, 21.929], [4.366, 4.59, 22.414], [10.259, 2.813, 16.485], [1.047, 0.31, 18.711], [4.366, 9.837, 22.428], [6.12, 5.702, 22.134], [2.577, 7.897, 19.86], [9.614, 3.172, 21.933], [0.866, 4.587, 22.414], [2.972, 2.62, 16.555], [8.443, 5.994, 16.461], [2.615, 0.45, 22.132], [7.904, 5.353, 18.288], [4.364, 8.463, 23.9], [4.527, 5.692, 18.379], [7.862, 3.214, 23.887], [6.046, 8.4, 19.72], [4.371, 4.566, 20.292], [9.616, 1.921, 23.516], [2.615, 8.424, 21.944], [4.362, 3.218, 23.885], [0.867, 9.835, 22.428], [5.688, 9.411, 17.894], [0.856, 7.008, 20.12], [1.429, 3.73, 17.473], [9.698, 8.25, 19.896], [1.332, 1.837, 15.593], [7.868, 4.588, 22.418], [0.865, 6.022, 23.945], [0.849, 8.97, 15.706], [4.366, 0.779, 23.945], [6.113, 3.177, 21.93], [6.113, 8.425, 21.945], [9.474, 4.02, 18.023], [7.645, 4.256, 20.179], [0.866, 0.778, 23.946], [0.868, 3.216, 23.885], [8.034, 0.325, 13.385], [2.616, 7.169, 23.524], [0.866, 9.534, 20.319], [7.871, 6.021, 23.948], [9.616, 0.444, 22.137], [6.118, 0.45, 22.134], [6.182, 4.335, 17.946], [1.048, 1.669, 20.114], [10.444, 6.787, 14.508], [9.243, 6.465, 19.221], [9.617, 5.7, 22.13], [9.614, 8.421, 21.943], [4.366, 6.023, 23.944], [4.704, 0.651, 18.752], [7.864, 9.835, 22.43], [6.116, 1.926, 23.515], [2.757, 1.257, 18.256], [2.562, 2.978, 19.804], [6.479, 6.804, 18.639], [7.886, 9.224, 20.209], [2.617, 1.926, 23.514], [4.391, 9.685, 20.158], [2.614, 5.702, 22.129], [3.911, 3.345, 15.075], [6.909, 10.274, 15.656], [0.631, 5.419, 18.64], [7.866, 0.776, 23.95], [9.617, 7.168, 23.524], [0.866, 8.463, 23.9], [6.118, 7.171, 23.526], [4.435, 7.159, 19.905], [7.861, 8.462, 23.901], [2.606, 6.141, 18.614], [6.046, 4.464, 15.235], [4.874, 8.57, 11.798], [4.375, 1.794, 13.556], [8.944, 1.575, 15.421], [6.438, 2.142, 14.561], [0.106, 3.466, 11.893], [0.162, 0.301, 14.344], [3.869, 3.583, 18.136], [4.953, 6.664, 13.744], [0.322, 9.308, 10.924], [1.074, 4.342, 20.268], [9.112, 2.242, 19.809], [8.429, 5.567, 9.364], [2.152, 8.898, 18.042], [6.001, 9.906, 10.216], [2.598, 7.311, 14.685]]}, "run_times": ["melt and quench of 2 cells with the learned potential PET-MAD, 64 runs (160 atoms): 2,532 to 5,174 s each on 4 vCPUs (AMD EPYC, Intel Xeon).", "r²SCAN relaxation, 127 runs (160 atoms): 103 to 1,049 s each on 16 vCPUs (AMD EPYC, Intel Xeon).", "HSE06 single point, 4 runs (160 atoms): 415 to 643 s each on 16 vCPUs (AMD EPYC)."]}